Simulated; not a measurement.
{"formula": "HfTi2Al2", "space_group": "P4/mbm", "property": "orbital make-up of the electronic states", "method": {"name": "r²SCAN, with Löwdin's projections of the states", "program": "our DFT code", "known_error": "In our tests on 61 crystals, our DFT code and VASP agreed within 0.05 eV on a centre and 1 point on a share nine times in ten, but another choice of orbitals often changes a share by 10 to 60% of itself, and typically moves a centre by 0.1 eV, or by 0.3 for an early metal's d and 0.7 for a metal's p."}, "notes": ["Our DFT code projects the states on free atoms' orbitals, made orthogonal by Löwdin's method, and our own script averages over energy, so counts and shares are approximate.", "A shell's centre is the mean energy of the middle 80% of its filled states, over all its element's atoms, and its marks are the means around their 10% and 90% points. Its count includes its share of the bonds, so a formally empty shell has one too.", "Energies are from the Fermi level, and states are counted down to −17 eV. A shell may have gaps between its marks, so its centre is a mean and needn't be a level. Weight in a distant band can pull a mark far out, and the centre too.", "Densities of states are of both spins, and are converged to about 5%, except beside narrow peaks and in dips. Those at the Fermi level are averaged over about 0.1 eV, so beside a steep edge they take in its tail.", "The rest of the states lies in shells that aren't named, such as most elements' outer s, or in no orbital, as between the atoms. Most metals' empty p shells aren't projected on, so their neighbours' counts and shares take in part of that weight.", "These states are calculated without spin–orbit coupling, which would split Hf 5d.", "The remaining notes are on the crystal's structure and ground state.", "r²SCAN can give a metal moments that are too large, or that the real one lacks, and can choose the wrong order."], "values": {"filled_shells": {"Hf 5d": {"electrons_per_atom": 3.0, "centre_eV": -1.45, "lower_mark_eV": -4.0, "upper_mark_eV": -0.4}, "Ti 3d": {"electrons_per_atom": 3.0, "centre_eV": -1.19, "lower_mark_eV": -3.5, "upper_mark_eV": -0.2}, "Al 3p": {"electrons_per_atom": 2.4, "centre_eV": -2.5, "lower_mark_eV": -5.6, "upper_mark_eV": -0.8}}, "states_at_the_fermi_level_per_eV_per_atom": 0.57, "mean_states_per_eV_per_atom_in_ranges_from_the_fermi_level": {"−1.5 to 0 eV": 1.06, "−0.3 to 0 eV": 0.8, "0 to 0.3 eV": 0.48, "0 to 1.5 eV": 0.63}, "shares_at_the_fermi_level_percent": {"Ti 3d": 57, "Hf 5d": 21, "Al 3p": 9, "the rest": 13}, "states_at_the_fermi_level_per_eV_per_atom_of_its_element": {"Hf 5d": 0.59, "Ti 3d": 0.81, "Al 3p": 0.13}}, "structure": {"cell": {"a": 7.419, "c": 3.223}, "sites": [["Hf", "2a", 0, 0, 0], ["Ti", "4h", 0.1753, 0.6753, 0.5], ["Al", "4g", 0.3778, 0.8778, 0]], "relaxed_in": "r²SCAN", "starting_structure": "a calculated one from the Alexandria database"}, "ground_state": {"method": "r²SCAN", "program": "our DFT code", "energy_above_hull_meV_per_atom": 65, "magnetic_order": "antiferromagnetic"}, "notes_on_the_results": {"notes": ["Within 1.5 eV of the Fermi level the density of states, per eV and atom and averaged over about 0.1 eV, is highest (1.26) at −0.95 eV. It stays above half of that from −1.88 to −0.03 eV, which reaches beyond those 1.5 eV. Within 1.5 eV of the Fermi level it is lowest (0.45) at +0.50 eV."]}, "run_times": {"this_property": ["Our DFT code, r²SCAN single point with density of states (20 atoms, 150 k-points, 810-point k-mesh for the density of states, spin-polarised): 62 s on 16 vCPUs (Intel Xeon)."]}}